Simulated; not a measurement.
{"material": "amorphous Sn₅₂In₂₄Mg₂₄ oxide", "family": "amorphous oxide semiconductors", "design": {"base": "Sn", "second": "In", "second_percent": 24, "third": "Mg", "third_percent": 24, "fourth": null, "fourth_percent": 0}, "nominal_atomic_percent": {"In": 9.09, "Mg": 9.09, "O": 62.12, "Sn": 19.7}, "method": "One cell of this glass, which learned potentials quenched from the melt and DFT then relaxed. One cell's values scatter about the glass's. Springs kept the hot anions from pairing. So fast a quench leaves more disorder than a real glass has, and the composition may really crystallise or unmix. VASP then calculated the cells in r²SCAN+rVV10 at one k-point, without spin. A cell counts as relaxed if no force is over 0.15 eV/Å. A learned potential proposes how the ions follow a strain or a field, and directions in which it slides are pinned. That can leave one cell's modulus a fifth too high. The moduli are Voigt's averages, an upper bound. Neighbours are counted within 1.32 times the cation's usual distance to its three nearest anions, and their means are over the cations. The mean bond length averages each kind of bond's median. The formation energy is from the elements' crystals and molecules, whose runs had their own cutoff and k-meshes, with no correction. The electrons' responses are plain r²SCAN's. The spectrum is of independent electrons on a finer mesh, with the empty bands raised by HSE06's shift. Tauc's line is fitted where α is 30,000 to 200,000 per cm, and no gap is given where it ends well below the cells' lowest transitions. The index is at 633 nm, from ε∞ in a finite field, with that spectrum's dispersion.", "check_against_measurements": {"summary": "Against measurements on dense films and bulk glasses of oxides and oxynitrides, this method's mean error, and its root-mean-square error in a change, were: density 1% low and 5% (45 cases); Young's modulus 18% low and 21% (29 cases); index 1% high and 3% (34 cases); dielectric constant κ 3% low and 37% (76 cases); Tauc gap 13% low and 23% (31 cases, and 1 with no value). Over amorphous materials of all sorts, they were 1% high and 2% for 50 bond lengths, and 1% high and 13% for 53 coordination numbers. No formation energy or thermal conductivity was compared.", "properties": {"density": {"bar": "met", "least_change_taken_as_resolved": "12%"}, "Young's modulus": {"bar": "missed, with an error in a change of 21% (23% among films), against a bar of 11% and 64% for predicting no change", "least_change_taken_as_resolved": "26%"}, "refractive index": {"bar": "missed, with an error in a change of 4.1% among films, against a bar of 3.5% and 19% for predicting no change", "least_change_taken_as_resolved": "7%"}, "dielectric constant κ": {"bar": "missed, with an error in a change of 37% (45% among films), against a bar of 15% and 90% for predicting no change", "least_change_taken_as_resolved": "57%"}, "mean bond length": {"bar": "missed, with an error in a change of 2.7% among films, against a bar of 2% and 22% for predicting no change", "least_change_taken_as_resolved": "4%"}, "mean coordination number": {"bar": "missed, with an error in a change of 13% (15% among films), against a bar of 10% and 69% for predicting no change", "least_change_taken_as_resolved": "17%"}}}, "atoms_in_the_cell": {"In": 10, "Mg": 9, "O": 62, "Sn": 19}, "density_g_per_cm3": 6.091, "youngs_modulus_gpa": 118.106, "mean_coordination": 5.711, "mean_bond_length_angstrom": 2.083, "formation_energy_ev_per_atom": -1.96, "bulk_modulus_gpa": 101.782, "shear_modulus_gpa": 45.196, "failures": [], "structure_from_the_learned_potential": {"cubic_cell_side_angstrom": 10.837, "positions_angstrom": {"In": [[8.141, 0.156, 9.305], [5.712, 7.133, 5.316], [0.145, 8.814, 2.295], [3.495, 6.065, 8.301], [2.552, 2.352, 7.571], [4.534, 0.597, 10.552], [6.53, 2.392, 8.164], [10.675, 10.818, 7.36], [7.814, 5.902, 9.128], [9.839, 2.174, 1.958]], "Mg": [[6.731, 2.898, 0.174], [5.872, 0.072, 6.195], [10.135, 2.848, 9.625], [8.317, 4.944, 6.093], [2.653, 4.887, 5.64], [10.126, 5.721, 0.344], [10.532, 8.182, 9.478], [2.219, 6.373, 0.422], [3.701, 5.201, 3.01]], "O": [[8.97, 7.25, 10.42], [2.112, 4.878, 1.757], [7.595, 7.972, 4.841], [2.766, 0.634, 9.216], [10.296, 7.351, 7.148], [3.119, 3.171, 3.404], [3.78, 5.658, 10.251], [9.057, 0.604, 3.076], [5.079, 6.912, 7.28], [3.57, 8.354, 8.87], [7.551, 0.948, 6.99], [8.679, 8.733, 2.292], [6.267, 7.511, 10.0], [9.856, 4.131, 7.042], [6.961, 6.754, 1.723], [7.797, 6.548, 7.205], [5.451, 4.42, 2.05], [1.868, 0.453, 6.692], [0.131, 9.336, 0.336], [5.318, 2.315, 9.779], [1.954, 6.102, 4.234], [10.377, 7.726, 4.002], [1.749, 5.993, 7.024], [10.269, 1.487, 5.91], [5.865, 2.758, 4.154], [0.954, 9.515, 8.73], [8.595, 3.031, 4.59], [6.627, 4.768, 10.307], [4.028, 0.084, 3.519], [9.052, 9.344, 8.488], [0.32, 3.316, 3.265], [0.86, 6.441, 9.715], [1.166, 3.42, 8.785], [9.539, 4.786, 9.518], [6.775, 4.023, 6.918], [3.247, 9.959, 0.564], [4.428, 8.332, 4.133], [5.985, 1.228, 1.609], [3.932, 6.961, 1.652], [9.325, 5.479, 2.315], [0.849, 1.075, 1.375], [6.635, 9.119, 6.876], [4.524, 5.294, 4.878], [1.837, 8.712, 6.065], [7.99, 10.321, 0.445], [10.524, 0.909, 9.332], [5.951, 9.27, 1.71], [0.582, 6.87, 1.533], [1.692, 3.268, 5.85], [10.366, 5.366, 4.887], [2.083, 9.141, 3.116], [5.922, 10.368, 9.255], [9.462, 9.945, 5.831], [8.106, 2.195, 9.639], [0.034, 3.477, 0.636], [4.203, 9.898, 6.517], [6.836, 0.088, 4.388], [3.484, 2.01, 1.041], [4.804, 1.829, 6.694], [3.752, 4.19, 7.264], [7.329, 5.513, 4.371], [8.0, 3.038, 1.645]], "Sn": [[4.51, 1.909, 2.818], [8.522, 8.392, 6.705], [7.227, 3.94, 3.174], [7.278, 10.659, 2.408], [5.52, 8.575, 8.416], [5.418, 5.893, 0.586], [0.291, 5.153, 8.26], [8.535, 0.896, 5.141], [10.652, 3.34, 5.337], [3.063, 9.708, 4.829], [7.581, 8.328, 0.565], [1.198, 10.835, 10.484], [1.815, 2.906, 1.664], [0.459, 5.461, 2.991], [3.983, 8.944, 2.159], [0.681, 7.12, 5.586], [8.429, 6.993, 3.329], [2.675, 9.811, 7.831], [5.154, 3.637, 5.874]]}}, "structure_relaxed_by_dft": {"cubic_cell_side_angstrom": 10.795, "positions_angstrom": {"In": [[8.106, 0.14, 9.252], [5.627, 7.158, 5.28], [0.102, 8.821, 2.305], [3.483, 6.027, 8.281], [2.61, 2.316, 7.549], [4.515, 0.592, 10.515], [6.515, 2.387, 8.132], [10.646, 10.745, 7.316], [7.766, 5.852, 9.075], [9.812, 2.142, 1.928]], "Mg": [[6.692, 2.87, 0.175], [5.864, 0.066, 6.169], [10.096, 2.821, 9.564], [8.32, 4.912, 6.062], [2.659, 4.845, 5.609], [10.069, 5.674, 0.341], [10.482, 8.139, 9.453], [2.192, 6.381, 0.423], [3.66, 5.235, 3.003]], "O": [[8.914, 7.214, 10.38], [2.091, 4.885, 1.745], [7.517, 7.969, 4.814], [2.762, 0.62, 9.12], [10.269, 7.303, 7.128], [3.105, 3.201, 3.4], [3.744, 5.615, 10.232], [9.043, 0.573, 3.055], [5.056, 6.887, 7.25], [3.551, 8.29, 8.894], [7.547, 0.947, 6.959], [8.627, 8.706, 2.285], [6.218, 7.469, 9.966], [9.833, 4.063, 7.025], [6.905, 6.738, 1.732], [7.779, 6.509, 7.158], [5.429, 4.396, 2.051], [1.936, 0.361, 6.512], [0.127, 9.296, 0.33], [5.274, 2.309, 9.719], [1.953, 6.065, 4.209], [10.318, 7.667, 4.0], [1.75, 5.937, 6.996], [10.275, 1.438, 5.87], [5.882, 2.763, 4.131], [0.953, 9.461, 8.684], [8.587, 2.999, 4.571], [6.587, 4.733, 10.275], [3.996, 0.163, 3.52], [9.051, 9.309, 8.439], [0.321, 3.287, 3.246], [0.852, 6.413, 9.685], [1.193, 3.386, 8.748], [9.497, 4.752, 9.472], [6.775, 4.017, 6.899], [3.183, 9.953, 0.578], [4.331, 8.393, 4.163], [5.962, 1.243, 1.576], [3.893, 6.968, 1.668], [9.242, 5.431, 2.322], [0.852, 1.074, 1.366], [6.651, 9.106, 6.889], [4.512, 5.304, 4.85], [1.895, 8.608, 6.059], [7.958, 10.288, 0.441], [10.511, 0.897, 9.281], [5.884, 9.258, 1.705], [0.534, 6.86, 1.533], [1.723, 3.205, 5.837], [10.341, 5.321, 4.887], [2.004, 9.221, 3.156], [5.904, 10.316, 9.252], [9.447, 9.876, 5.769], [8.083, 2.175, 9.614], [0.03, 3.486, 0.62], [4.234, 9.825, 6.541], [6.807, 0.094, 4.364], [3.471, 2.037, 1.022], [4.796, 1.816, 6.644], [3.769, 4.175, 7.232], [7.309, 5.488, 4.372], [7.977, 2.992, 1.628]], "Sn": [[4.513, 1.971, 2.792], [8.502, 8.342, 6.667], [7.249, 3.944, 3.146], [7.237, 10.627, 2.391], [5.488, 8.543, 8.38], [5.379, 5.874, 0.59], [0.297, 5.118, 8.229], [8.521, 0.88, 5.11], [10.639, 3.295, 5.316], [2.971, 9.845, 4.873], [7.523, 8.3, 0.557], [1.213, 10.784, 10.449], [1.806, 2.918, 1.658], [0.434, 5.447, 2.98], [3.913, 8.956, 2.207], [0.698, 7.081, 5.568], [8.365, 6.976, 3.324], [2.675, 9.707, 7.797], [5.165, 3.644, 5.836]]}}, "run_times": ["melt and quench on the learned potential PET-MAD-S 1.6 (with VASP's single points, to correct its pressure), 6 runs (98 to 103 atoms): 2,576 to 10,549 s each on 16 vCPUs (AMD EPYC, Intel Xeon).", "r²SCAN+rVV10 relaxation in VASP, 6 runs (98 to 103 atoms): 432 to 1,665 s each on 16 vCPUs (AMD EPYC).", "r²SCAN response to a field in VASP, 4 runs (98 to 103 atoms): 1,736 to 5,651 s each on 16 vCPUs (AMD EPYC).", "r²SCAN response to a field in VASP (again, by damped steps, as the Born charges had missed their sum rule) (103 atoms): 15,371 s on 16 vCPUs (AMD EPYC).", "r²SCAN+rVV10 force constants in VASP, 4 runs (98 to 103 atoms): 633 to 3,570 s each on 16 vCPUs (AMD EPYC).", "r²SCAN+rVV10 elastic constants in VASP, 6 runs (98 to 103 atoms): 1,145 to 1,920 s each on 16 vCPUs (AMD EPYC, Intel Xeon).", "HSE06 levels in VASP, 4 runs (98 to 103 atoms): 256 to 366 s each on 16 vCPUs (AMD EPYC).", "r²SCAN optical spectrum in VASP, 4 runs (98 to 103 atoms): 1,334 to 2,010 s each on 16 vCPUs (AMD EPYC)."]}